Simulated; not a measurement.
{"formula": "Nb2CAs", "space_group": "P6_3/mmc", "property": "surface energy and work function", "of": {"face": "(1 0 -1 0)", "termination": "As (out of Nb2As), with 2 Nb (out of Nb2As) at 0.96 Å and 2 C at 1.93 Å beneath it as cut"}, "method": {"name": "r²SCAN on a slab", "program": "dft", "known_error": "In our r²SCAN tests, work functions were 0.2 eV too low on average and up to 0.7 (37 faces of 16 crystals), and five elements' mean surface energies within 21% of measurement; compounds' are untested."}, "notes": ["The surface stress is rough: in our test on one face of a metal, it went from 0.8 to 1.9 N/m with the mesh and the thickness.", "The cut isn't flat, but goes round some atoms.", "The cut breaks 30.2 Nb–Nb (2.96 to 3.34 Å), 10.1 Nb–As (2.67 Å) and 10.1 Nb–C (2.23 Å) bonds per nm², for the two new faces together.", "The slab is bare and stoichiometric. A learned potential (PET-OMat) chose its cut and starting positions, from which r²SCAN relaxed it. A reconstruction may have been missed, and no other thickness was tried."], "values": {"surface_energy_J_per_m2": 1.78, "work_function_eV": 4.3, "tensile_surface_stress_averaged_over_directions_N_per_m": 1.6, "outer_atoms_move_out_from_slab_middle_A": {"As": 0.12}}, "structure": {"cell": {"a": 3.344, "c": 11.877}, "sites": [["Nb", "4f", "1/3", "2/3", 0.5944], ["C", "2a", 0, 0, 0], ["As", "2c", "1/3", "2/3", 0.25]], "relaxed_in": "r²SCAN", "starting_structure": "a calculated one from the Materials Project", "slab": {"atoms": 32, "thickness_A": 11.6, "surface_cell": {"a": 3.34, "b": 11.88, "gamma": 90.0}}}, "ground_state": {"method": "r²SCAN", "program": "dft", "energy_above_hull_meV_per_atom": 0, "magnetic_order": "none"}, "run_times": {"this_property": ["The learned potential PET-OMat, first guess at the structure, which DFT may not use (8 atoms): 8 s on 4 vCPUs (AMD EPYC).", "The learned potential PET-OMat, screening and relaxations of candidate slabs, 3 runs (at most 112 atoms): from 22 s (1 face) to 3.0 min (13 faces) on 16 vCPUs (AMD EPYC), summing to 4.4 min.", "r²SCAN relaxation in a fixed cell, 3 runs (cell with vacuum): from 22 s (16 atoms, 77 k-points, 5 steps) to 1.9 min (32 atoms, 33 k-points, 6 steps) on 16 vCPUs (AMD EPYC), summing to 3.1 min.", "r²SCAN single point, 4 runs: from 18 s (16 atoms, 1,020 k-points) to 2.4 min (32 atoms, 85 k-points, cell with vacuum) on 16 vCPUs (AMD EPYC), summing to 4.1 min.", "r²SCAN single point, 2 runs (8 atoms): 52 s (1,955 k-points) and 93 s (2,040 k-points) on 4 vCPUs (AMD EPYC).", "Together these used 3.3 vCPU-hours.", "These runs were for 3 cuts of its faces together."]}}